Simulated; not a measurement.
{"formula": "RbUO3I", "space_group": "P2_1/m", "property": "refractive index and optical absorption", "method": {"name": "r²SCAN with spin–orbit coupling, by independent particles, with the shift that would give HSE06's gap without the coupling, and without excitons, local fields or phonons", "program": "dft", "known_error": "In our tests it missed 15 measured gaps of compounds of Tl, Pb or Bi by 0.4 eV on average, mostly too low, and eight refractive indices were 4% too high."}, "notes": ["Each transition is smeared by 0.1 eV, which limits how well an onset is placed.", "The remaining notes are on the crystal's structure and ground state.", "Where empty 5f levels set the gap, that in r²SCAN+rVV10 can be far narrower than a hybrid functional's, and we haven't tested it against measurement.", "With spin–orbit coupling a gap in r²SCAN+rVV10 is usually too narrow, so it needn't be nearer the real one than the gap without."], "caution": "Some of these results are doubtful; see the notes after them.", "values": {"refractive_index_at_long_wavelengths": 2.02, "electronic_permittivity": 4.1, "refractive_index_at_589_nm": 2.28, "refractive_index_at_589_nm_by_polarisation": {"at 15° from a": 1.96, "at 28° from c": 2.38, "along b": 2.46}, "birefringence_at_long_wavelengths": 0.183, "birefringence_at_589_nm": 0.504, "abbe_number": null, "onset_of_direct_absorption_at_1_per_μm_eV": 2.2, "onset_above_band_gap_eV": 0.0, "onset_of_direct_absorption_at_10_per_μm_eV": 2.47, "direct_absorption_at_589_nm_per_μm": 0, "efficiency_of_an_ideal_solar_cell_0.5_μm_thick_by_direct_absorption_percent": 18.2}, "structure": {"cell": {"a": 7.263, "b": 4.215, "c": 9.331, "beta": 102.5}, "sites": [["Rb", "2e", 0.1204, 0.25, 0.219], ["U", "2e", 0.4026, 0.25, 0.841], ["O", "2e", 0.1668, 0.25, 0.8816], ["O", "2e", 0.545, 0.25, 0.0807], ["O", "2e", 0.6316, 0.25, 0.793], ["I", "2e", 0.7401, 0.25, 0.4294]], "relaxed_in": "r²SCAN+rVV10", "starting_structure": "a calculated one, made by putting other elements into a structure from the Materials Project or the Crystallography Open Database and relaxing it with the learned potential PET-OMat"}, "ground_state": {"method": "r²SCAN+rVV10", "program": "dft", "energy_above_hull_meV_per_atom": 0, "magnetic_order": "none"}, "notes_on_the_results": {"notes": ["Every transition is moved up by 1.09 eV, which without the coupling would make the least direct gap 2.64 eV, as in HSE06. The coupling narrows r²SCAN's least direct gap by 0.43 eV, to 1.12 eV, which the shift makes 2.20 eV. It narrows r²SCAN's band gap by 0.43 eV, and the same change turns the 2.64 eV in HSE06 into 2.20 eV.", "Some polarisation reaches 1 per μm at 2.20 eV, and at 3.33 eV all of them do, a spread of 1.13 eV. The first polarisation lies at 29° from c and the last at 12° from a, 86° apart.", "Up to 9 eV, the mean ε₂, smoothed by 0.1 eV, has peaks of 1.8 at 2.6 eV and 1.6 at 5.0 eV.", "The mean index rises by 0.0511 from 656 to 486 nm, for an Abbe number of 25.1, which doesn't count, since the crystal absorbs at or near those wavelengths.", "Sunlight (AM1.5G) offers 10.5 mA/cm² above the band gap of 2.20 eV, of which a film 500 nm thick on a mirror, with no reflection at its front, absorbs 10.4. With only the radiative loss of a perfect absorber with that gap, a film's efficiency would be 18.2%.", "Without the coupling, by the same functional and shift, absorption would reach 1 per μm at 2.67 eV, which is 0.03 eV above its band gap of 2.64 eV; the spread between polarisations would be 0.60 eV; the index at 589 nm would be 2.14; a film's efficiency would be 9.3%.", "With an empty 5f shell, the real absorption can begin far under HSE06's gap. UO₃'s begins about 1 eV under it (Wei et al., Chem. Sci. 16, 6744, 2025), and uranyl salts absorb from 2.5 eV (Skrodzki et al., Sci. Rep. 8, 11629, 2018), though our HSE06 gives UO₂F₂ a gap of 5.0 eV. r²SCAN misplaces the f levels of uranium, so the transitions from or to them are unreliable."]}, "run_times": {"this_property": ["r²SCAN single point, 2 runs (12 atoms): 29 s (36 k-points) and 33 s (140 k-points) on 4 vCPUs (Intel Xeon).", "r²SCAN single point with band energies (12 atoms, 36 k-points, bands at 92 k-points): 12 s on 16 vCPUs (Intel Xeon).", "r²SCAN single point with band energies (12 atoms, 36 k-points, bands at 21 k-points): 20 s on 4 vCPUs (Intel Xeon).", "HSE06 single point with band energies (12 atoms, 36 k-points, bands at 4 k-points): 2.5 min on 16 vCPUs (Intel Xeon).", "r²SCAN+SOC single point with band energies (12 atoms, 36 k-points, with a search for the band edges over many further k-points): 67 s on 16 vCPUs (Intel Xeon).", "r²SCAN+SOC single point with independent-particle optics (12 atoms, 50 k-points, 1,350-point k-mesh for the optics, 152 empty bands): 48 min on 32 vCPUs (Intel Xeon).", "r²SCAN single point with independent-particle optics (12 atoms, 50 k-points, 1,350-point k-mesh for the optics, 134 bands): 42 s on 16 vCPUs (AMD EPYC).", "r²SCAN single point with independent-particle optics (12 atoms, 60 k-points, 30-point k-mesh for the optics, 134 bands, k·p interpolation between the k-points): 3.0 min on 4 vCPUs (Intel Xeon).", "Together these used 27 vCPU-hours."]}}